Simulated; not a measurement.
{"formula": "TiGeO4", "space_group": "Cmmm", "property": "surface energy and band edges", "of": {"face": "(1 1 0)", "terminations": ["O, with Ge at 0.86 Å beneath it as cut", "O, with Ti at 0.91 Å beneath it as cut"]}, "method": {"name": "r²SCAN on a slab, with HSE06 for the band edges that are marked so", "program": "dft", "known_error": "In our tests on ten faces, ionisation energies were on average 0.4 eV off in HSE06 and 0.8 in r²SCAN, and up to 1.1 and 1.7 too low (MgO), and seven faces' affinities 0.3 and 0.4 eV off on average, and up to 0.9 and 1.2; the surface energy is untested."}, "notes": ["The cut breaks 7.6 Ge–O (1.91 Å) and 7.6 Ti–O (1.99 Å) bonds per nm², for the two new faces together.", "The slab's two sides differ, so its energy and stress are their means, and any pair of numbers is in the order of the terminations.", "The slab is bare and stoichiometric. A learned potential (PET-OMat) chose its cut and starting positions, from which r²SCAN relaxed it, with its middle held. A reconstruction may have been missed.", "The remaining notes are on the crystal's structure and ground state.", "The gap in r²SCAN is typically 20 to 30% too narrow, by our tests."], "values": {"mean_surface_energy_J_per_m2": 1.05, "ionisation_energy_eV": [8.54, 8.01], "electron_affinity_eV": [6.83, 6.29], "ionisation_energy_hse06_eV": [9.42, 8.84], "electron_affinity_hse06_eV": [6.53, 5.95], "mean_tensile_surface_stress_averaged_over_directions_N_per_m": 1.0, "outer_atoms_move_out_from_slab_middle_A": [{"O": 0.12}, {"O": 0.03}]}, "structure": {"cell": {"a": 6.384, "b": 6.42, "c": 2.894}, "sites": [["Ti", "2a", 0, 0, 0], ["Ge", "2c", 0.5, 0, 0.5], ["O", "4h", 0.2002, 0, 0.5], ["O", "4i", 0, 0.3098, 0]], "relaxed_in": "r²SCAN", "starting_structure": "a calculated one, made by putting other elements into a structure from the Materials Project or the Crystallography Open Database and relaxing it with the learned potential PET-OMat", "slab": {"atoms": 30, "thickness_A": 22.6, "surface_cell": {"a": 2.89, "b": 4.53, "gamma": 90.0}}}, "ground_state": {"method": "r²SCAN", "program": "dft", "energy_above_hull_meV_per_atom": 15, "magnetic_order": "none"}, "run_times": {"this_property": ["The learned potential PET-OMat, first guess at the structure, which DFT may not use (6 atoms): 8 s on 4 vCPUs (Intel Xeon).", "The learned potential PET-OMat, screening and relaxations of candidate slabs, 3 runs (at most 128 atoms): from 34 s (1 face) to 4.5 min (13 faces) on 16 vCPUs (Intel Xeon), summing to 5.8 min.", "r²SCAN relaxation in a fixed cell, 2 runs (cell with vacuum, 6 steps): 18 s (30 atoms, 18 k-points) and 19 s (18 atoms, 24 k-points) on 4 vCPUs (AMD EPYC 9R45).", "r²SCAN single point, 5 runs: from 3 s (6 atoms, 210 k-points) to 16 s (30 atoms, 28 k-points, cell with vacuum) on 4 vCPUs, summing to 48 s.", "r²SCAN relaxation in a fixed cell, 4 runs (cell with vacuum): from 10 s (30 atoms, 18 k-points, 6 steps) to 22 s (42 atoms, 18 k-points, 7 steps) on 16 vCPUs (Intel Xeon), summing to 71 s.", "r²SCAN single point, 2 runs (42 atoms, 28 k-points, cell with vacuum): 18 to 19 s each on 16 vCPUs (Intel Xeon).", "r²SCAN single point, 6 runs (cell with vacuum): from 9 s (18 atoms, 15 k-points) to 55 s (30 atoms, 35 k-points) on 4 vCPUs (Intel Xeon), summing to 3.1 min.", "r²SCAN single point with band energies, 3 runs (cell with vacuum): from 24 s to 34 s (both of those: 42 atoms, 28 k-points, bands at 34 k-points) on 16 vCPUs (Intel Xeon), summing to 85 s.", "r²SCAN single point with band energies, 2 runs (6 atoms, bands at 1 k-point): 6 s (200 k-points) and 6 s (128 k-points) on 4 vCPUs (Intel Xeon).", "HSE06 single point with band energies (6 atoms, 200 k-points, bands at 1 k-point): 9 s on 16 vCPUs (AMD EPYC).", "HSE06 single point, 3 runs (cell with vacuum): from 20 s (18 atoms, 15 k-points) to 31 s (30 atoms, 10 k-points) on 16 vCPUs (Intel Xeon), summing to 72 s.", "Together these used 3.1 vCPU-hours.", "These runs were for 3 cuts of its faces together."]}}